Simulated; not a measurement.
{"formula": "Ag2CdSiSe2S2", "space_group": "C2", "property": "barrier to an ion's migration", "of": {"ion": "Ag", "charge": 1, "mechanism": "vacancy", "path": "the easiest"}, "method": {"name": "r²SCAN in a supercell, on paths from nudged elastic bands in the learned potential PET-MAD", "program": "The DFT code, with UPET 0.3.1 and ASE 3.30 for the paths", "known_error": "For vacancies of singly charged cations in eleven crystals in our tests, plain r²SCAN missed measured barriers by 0.1 eV on average, and at worst by 0.3 eV."}, "notes": ["The barrier is the least energy, above the lowest form of one isolated vacancy, at which the hops that were found join into an endless path. The energy to make the vacancy, its binding to other defects, and zero-point motion are left out.", "The supercell has 48 atoms and repeats every 10.8 Å, with the crystal's lattice held. The vacancy is made by removing Ag⁺, against a uniform background charge, so no polaron goes with it.", "The potential's own figures, the neighbours at the saddle and the size corrections come from structures that the learned potential PET-MAD relaxed and DFT didn't. The potential was trained on r²SCAN, and has no notion of charge.", "Each energy has its own size correction, for the strain between the defect and its periodic copies, which the potential finds in a cell of 288 atoms.", "The search follows a limited number of forms and hops, and can miss a lower path.", "Fixed settings of the search for hops, unless a run says otherwise: BFGS relaxes the defect's forms to 0.015 eV/Å or for 150 steps, whichever comes first. Each hop is first relaxed halfway along, in up to 5 of the roomiest ways past the atoms in between. Only hops that may bear on a barrier, and a few more, get a band, by one of those ways. Another way gets one only if its middle lies below that band's top, so a lower way can be missed. A band starts with 5 to 9 images between its ends, and has springs of 1 eV/Å² and the improved tangent. FIRE moves it to 0.3 eV/Å or for 25 steps, and then, with its top image climbing and looser limits for the others, to 0.04 eV/Å or for 80 steps. A band that passes a resting place is split there. A top image that hasn't settled is then moved on its own, by BFGS. A hop is given up if its ends relax to other places, if over 0.12 eV/Å is left on its top image, or if an atom jumps over 2.2 Å between images. In a larger cell BFGS relaxes each form and saddle to 0.01 eV/Å or for 110 steps, with a saddle kept from moving along its unstable mode, or along its band if none is found. It counts as lost there if its fastest atom's distance to one of its 4 nearest neighbours changes by over 0.3 Å. Any band still running 120 minutes into the search is stopped, and so is any relaxation at 180 minutes.", "Fixed settings of the denser bands in PET-MAD: up to 12 hops that still have no saddle, and may decide the easiest path or the barrier that was asked for, get such bands from two starts, and keep the lower. Those have 7 to 35 images between their ends, whatever number the run has set, and springs of 5 eV/Å². FIRE moves them whole for up to 250 steps, and only then do their top images climb, by BFGS. They are given up 220 minutes into the search, and in this potential the search's other two limits on time are 180 minutes longer than usual.", "Fixed settings of DFT's correction of a hop: it takes up to 10 quasi-Newton steps, which start from the potential's force constants and move no atom over 0.2 Å. They end once the next is predicted to change the energy by under 0.02 eV, or 0.06 after the last that is allowed, and that change is added. A saddle whose first forces reach 0.15 eV/Å (rms) is also tested by a step off it, if any step is left.", "The remaining notes are on the crystal's structure and ground state.", "r²SCAN puts Cu's and Ag's filled d levels too high, so such a compound's gap is typically 0.6 to 1.1 eV too narrow, and can close."], "caution": "Some of these results are doubtful; see the notes after them.", "structure": {"cell": {"a": 13.061, "b": 5.675, "c": 5.685, "beta": 115.06}, "sites": [["Ag", "4c", 0.2498, 0, 0.2875], ["Cd", "2a", 0, 0.5184, 0], ["Si", "2b", 0, 0.0255, 0.5], ["Se", "4c", 0.1207, 0.7959, 0.8344], ["S", "4c", 0.1065, 0.2337, 0.3819]], "relaxed_in": "r²SCAN", "starting_structure": "a calculated one from the Open Quantum Materials Database"}, "values": {"barrier_eV": 0.4, "path_crosses_the_crystal": "along b", "hops_calculated_in_DFT": [{"between": "two Ag sites", "length_Å": 3.72, "direction": "in the bc plane", "saddle_above_the_lowest_form_eV": 0.4}], "neighbours_of_the_moving_ion": {"at_the_limiting_saddle": "1 S at 2.45 Å and 2 Se at 2.70 to 3.15 Å", "nearest_other_atom_there": "S at 2.89 Å", "nearest_S_there_had_they_not_moved": "2.33 Å", "nearest_S_when_it_is_on_its_lattice_site": "2 at 2.52 Å"}, "size_correction_in_the_barrier_eV": -0.05, "by_the_learned_potential_alone": {"barrier_eV": 0.43, "energies_along_the_limiting_hop_without_size_correction_eV": [0.0, 0.06, 0.2, 0.4, 0.48, 0.38, 0.24, 0.09, 0.0], "limiting_hop_bows_by_Å": 0.7}}, "ground_state": {"method": "r²SCAN", "program": "dft", "energy_above_hull_meV_per_atom": 33, "magnetic_order": "none"}, "notes_on_the_results": {"notes": ["For the vacancy and the saddle, DFT's energy is that of a structure which the potential relaxed and DFT didn't, since DFT's forces on it were already small.", "On the potential's vacancy and saddle, r²SCAN found forces of 0.04 eV/Å (rms), for which the change from relaxing, under 0.02 eV, was only estimated.", "Of 6 candidate hops, the potential has a finished band for each. With no correction for the cell's size, it has the limiting hop's top at 0.48 eV. The lowest hops that this calculation left to the potential are one of 4.33 Å in the bc plane, with its top at 0.66 eV; one of 5.93 Å in the ac plane, at 1.05 eV; one of 5.68 Å along b, at 1.05 eV.", "By the potential alone, on structures that it relaxed and with its size corrections, joining hops into one network in the bc plane takes 0.20 eV more than its own easiest path.", "Joining hops into one network in all three directions takes 1.06 eV, by a calculation that rests partly on structures which only the potential relaxed. The search tries no hop longer than 6.3 Å, and the 1.06 eV hop is nearly that long, so it may have missed a lower path.", "In the supercell the potential has 0.48 eV for the saddle that limits its own easiest path, and on the same structures, with no atom moved, a second potential, PET-OMat, has 0.48 eV."]}, "run_times": {"this_property": ["The learned potential PET-MAD, relaxations and nudged elastic bands for a vacancy's hops, then single points of the smaller cell in PET-OMat (47 atoms, at least 6 paths, minima and saddles relaxed again with 287 atoms): 3.6 min on 16 vCPUs (AMD EPYC).", "The learned potential PET-MAD, finite-difference Hessian to precondition DFT's steps, 2 runs (47 atoms): 35 to 37 s each on 4 vCPUs (AMD EPYC).", "r²SCAN single point, 2 runs (47 atoms, 1 k-point, charged cell): 23 to 24 s each on 4 vCPUs (AMD EPYC).", "Together these used 65 vCPU-minutes."]}}